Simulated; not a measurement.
{"formula": "TlBe2VF8", "space_group": "R-3", "property": "band gap", "method": {"name": "HSE06, without phonons or spin–orbit coupling, but for the values that name the coupling", "program": "dft", "known_error": "In our tests on 44 magnetic insulators of 3d metals, HSE06 missed the measured gap, mostly an edge of absorption, by 0.7 eV on average, and was usually too wide."}, "notes": ["Excitations within a partly filled d shell can absorb light far below this gap.", "That is with the moments along c, and is only an estimate, since a magnet's band edges may be other states in the two methods.", "Coordinates of k are in the reciprocal axes of the conventional cell.", "The remaining notes are on the crystal's structure and ground state.", "r²SCAN+U can choose the wrong magnetic order, or give one to a crystal that really has none."], "caution": "The crystal's structure or ground state is in some doubt; see the notes after the results.", "values": {"band_gap_eV": 3.8, "gap_type": "direct", "valence_top_at": "zone-boundary point k = (0, 0.5, 1)", "conduction_bottom_at": "zone-boundary point k = (0, 0.5, 1)", "least_direct_gap_eV": 3.8, "band_gap_with_spin_orbit_eV": 3.8, "sizes_of_the_largest_moments_within_atomic_spheres_μB": {"V": 1.56}}, "structure": {"cell": {"a": 4.817, "c": 24.227}, "sites": [["Tl", "3a", 0, 0, 0], ["Be", "6c", 0, 0, 0.2377], ["V", "3b", 0, 0, 0.5], ["F", "6c", 0, 0, 0.2991], ["F", "18f", 0.0138, 0.3813, 0.8806]], "relaxed_in": "r²SCAN+U (U = 1 eV on V)", "starting_structure": "a calculated one from the Alexandria database"}, "ground_state": {"method": "r²SCAN+U", "program": "dft", "energy_above_hull_meV_per_atom": 17, "band_gap_eV": 1.96, "band_gap_with_spin_orbit_eV": 1.96, "magnetic_order": "ferromagnetic", "kind_of_order_is_decided_in_this_method": false}, "notes_on_the_results": {"notes": ["Both edges belong to the majority spin.", "The conduction bands are as low at the zone-boundary point k = (0.5, 0, 0.5), to within 0.01 eV.", "Spin–orbit coupling doesn't change the gap in r²SCAN+U on this structure, and so is taken not to change HSE06's.", "The remaining notes are on the crystal's structure and ground state.", "The magnetic order is undecided, since the lowest states are too close to rank with confidence."]}, "run_times": {"this_property": ["HSE06 single point with band energies (12 atoms, 49 k-points, bands at 4 k-points, spin-polarised): 30 s on 16 vCPUs (Intel Xeon)."]}}